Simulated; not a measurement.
{"formula": "Ti2V4O9", "space_group": "P-3c1", "property": "dielectric response", "method": {"name": "r²SCAN+U (U = 1.4 eV on Ti and 1 eV on V) finite displacements for the vibrations and the Born charges, by forces and Berry phases, and HSE06 perturbation theory for the electronic permittivity, at 0 K, in its magnetic order", "program": "dft", "known_error": "In our tests of this method on magnetic insulators in which HSE06 gave a value, most of them with a U, the electronic permittivity was typically 5% from the measured one (12 crystals, whose mean errors reached 10%), and the static one typically 7% (15, many measured at room temperature, whose mean errors reached 21%)."}, "notes": ["Perturbation theory here doesn't take r²SCAN with spin, so the electronic permittivity is HSE06's, on the same structure.", "The indices and the reflectance, at normal incidence, hold well below the gap and above the vibrations, and the polarisability is by Clausius and Mossotti's relation. A single permittivity is a mean over directions, and the single index and the reflectance follow from the mean electronic permittivity. The principal indices are listed lowest first, and the birefringence is their spread.", "Tensors have x along a and y in the plane of a and b, and a Born tensor is that of the atom at its site's listed position, with a row for each direction of the field. An element's sites are numbered in the structure's order.", "The listed frequencies are harmonic, at Γ and transverse, with each degenerate set given once. Stability away from Γ wasn't calculated.", "The remaining notes are on the crystal's structure and ground state.", "In our tests on oxides, the gap in r²SCAN with a U missed measured ones by 0.5 eV on average, and was about as often too wide as too narrow.", "r²SCAN+U can choose the wrong magnetic order, or give one to a crystal that really has none."], "caution": "Some of these results are doubtful; see the notes after them.", "values": {"static_permittivity": 22.5, "electronic_permittivity": 9.17, "ionic_permittivity": 13.3, "refractive_index": 3.03, "principal_refractive_indices": [2.611, 2.611, 3.726], "birefringence": 1.115, "reflectance_below_the_gap": 0.254, "electronic_polarisability_Å3_per_formula_unit": 27.0, "static_permittivity_tensor": [[17.7, 0, 0], [0, 17.7, 0], [0, 0, 32.0]], "electronic_permittivity_tensor": [[6.82, 0, 0], [0, 6.82, 0], [0, 0, 13.9]], "born_charges_e": [{"site": "Ti", "mean": 6.29, "tensor": [[6.24, 0.48, 0], [-0.48, 6.24, 0], [0, 0, 6.38]]}, {"site": "V1", "mean": 1.78, "tensor": [[2.45, -0.01, 0], [0.01, 2.45, 0], [0, 0, 0.45]]}, {"site": "V2", "mean": 3.44, "tensor": [[2.68, 0.17, 0], [-0.17, 2.68, 0], [0, 0, 4.96]]}, {"site": "O1", "mean": -3.41, "tensor": [[-2.91, 0, 0], [0, -2.22, 1.02], [0, 2.75, -5.1]]}, {"site": "O2", "mean": -2.13, "tensor": [[-2.03, 0.26, 0.74], [0.25, -2.99, -0.37], [1.52, -0.69, -1.38]]}], "infrared_active_frequencies_cm-1": [103, 218, 222, 266, 293, 315, 326, 332, 350, 362, 375, 407, 437, 439, 468, 474, 545, 563, 582, 586, 628], "permittivity_that_each_adds": [0.23, 0.36, 0.01, 0.21, 0.03, 0.0, 0.38, 0.03, 1.59, 0.91, 0.61, 0.29, 0.72, 4.98, 1.15, 0.33, 0.34, 0.37, 0.21, 0.54, 0.02], "other_optical_frequencies_cm-1": [123, 177, 179, 183, 225, 225, 241, 257, 260, 266, 268, 301, 324, 340, 347, 351, 361, 365, 370, 396, 400, 418, 435, 463, 465, 469, 476, 493, 500, 545, 559, 568, 577, 623, 644, 645, 667], "highest_polar_longitudinal_frequency_cm-1": 726}, "structure": {"cell": {"a": 5.069, "c": 13.889}, "sites": [["Ti", "4c", 0, 0, 0.1473], ["V", "4d", "1/3", "2/3", 0.01], ["V", "4d", "1/3", "2/3", 0.3179], ["O", "6f", 0.2983, 0, 0.25], ["O", "12g", 0.0223, 0.3453, 0.9142]], "relaxed_in": "r²SCAN+U (U = 1.4 eV on Ti and 1 eV on V)", "starting_structure": "a calculated one from the Alexandria database"}, "ground_state": {"method": "r²SCAN+U", "program": "dft", "energy_above_hull_meV_per_atom": 0, "magnetic_order": "antiferromagnetic"}, "notes_on_the_results": {"notes": ["Of the 13.3 that the ions add to the mean permittivity, 4.98 comes from the vibration at 439 cm⁻¹ (kinetic energy 76% O and 18% V), 1.59 from that at 350 cm⁻¹ (50% Ti, 36% O and 14% V) and 1.15 from that at 468 cm⁻¹ (84% O and 16% V). The lowest vibration that adds 0.1 or more is at 103 cm⁻¹ (45% V, 31% Ti and 24% O), and adds 0.23. The polar vibrations' mean frequency, weighted by what each adds and taken over inverse squares, is 358 cm⁻¹.", "The lowest optical vibration's kinetic energy is 45% V, 31% Ti and 24% O, and the highest one's 81% O and 10% Ti.", "Where the gap without exact exchange is narrow or closed, as it is here, HSE06's electronic permittivity can be far off.", "The structure's symmetry forbids piezoelectricity.", "For comparison, the crystal was relaxed again and calculated wholly in PBEsol, with a U of 2.4 eV on V. Its volume there is 1.4% smaller. Its gap on the k-mesh is then 0.93 eV. That gives a mean electronic permittivity of 12.64 and a static one of 27.4, with the lowest vibration at 99 cm⁻¹. That relaxation, and any run in PBEsol with phonons or Berry phases, count in this record's times, but not in its values."]}, "run_times": {"this_property": ["r²SCAN+U finite-difference Γ-point phonons with their ground state (30 atoms, 72 k-points, spin-polarised): 18 min on 16 vCPUs (AMD EPYC).", "r²SCAN+U single point with Berry-phase polarisation (30 atoms, 192 k-points, spin-polarised): 1.7 min on 4 vCPUs (AMD EPYC).", "r²SCAN+U single point with Berry-phase polarisation, 6 runs (30 atoms, 192 k-points, spin-polarised): 7 to 8 s each on one H100 GPU, summing to 43 s.", "r²SCAN+U single point with Berry-phase polarisation, 9 runs (30 atoms, 192 k-points, spin-polarised): 74 s to 3.5 min each on 16 vCPUs, summing to 20 min.", "HSE06 single point (30 atoms, 36 k-points, spin-polarised): 4.0 min on 16 vCPUs (AMD EPYC 9R45).", "HSE06 DFPT permittivity and Born charges with their ground state (30 atoms, 36 k-points, further k-points of its own for the field's response, spin-polarised): 11 min on 32 vCPUs (AMD EPYC).", "PBEsol+U single point, 4 runs (30 atoms, spin-polarised): from 18 s (36 k-points) to 5.1 min (256 k-points) on 4 vCPUs, summing to 6.3 min.", "PBEsol+U search for the lowest filling of the orbitals (30 atoms, 9 k-points, spin-polarised, light settings): 79 s on 4 vCPUs (AMD EPYC 7R43).", "PBEsol+U relaxation (30 atoms, 72 k-points, spin-polarised, 6 steps): 2.2 min on 4 vCPUs (Intel Xeon Platinum 8375C).", "PBEsol+U single point with band energies, 2 runs (30 atoms, 144 k-points, spin-polarised): 44 s (bands at 15 k-points) and 2.1 min (bands at 55 k-points) on 4 vCPUs (Intel Xeon).", "PBEsol+U DFPT Γ-point phonons, permittivity and Born charges with their ground state (30 atoms, 72 k-points, further k-points of its own for the field's response, spin-polarised): 4.6 min on 16 vCPUs (AMD EPYC).", "Together these used 19 vCPU-hours and 43 s of an H100."]}}